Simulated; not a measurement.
{"formula": "AgSnF5", "space_group": "C2/c", "property": "Mössbauer parameters", "of": {"nucleus": "119Sn"}, "method": {"name": "r²SCAN", "program": "dft", "known_error": "In our tests its isomer shifts missed 27 measured ones by 0.12 mm/s on average, and its splittings were typically a quarter off, and too large for tin(II)."}, "notes": ["The parameters are for atoms at rest. Velocities are for the γ ray of 23.87 keV. The splitting has the sign of eQVzz, for the excited level's tabulated quadrupole moment Q of −132 mb (Stone, IAEA, INDC(NDS)-0833, 2021).", "The isomer shift is against CaSnO₃ or SnO₂, from the density at the nucleus by a straight line that is fitted to the measured shifts of 27 sites. How well it ranks similar crystals hasn't been tested.", "Spin–orbit coupling is left out, which can move the gradients at and beside Sn. In our tests it moved some heavy elements' by next to nothing, and Bi's in Bi₂Se₃ by over half.", "The remaining notes are on the crystal's structure and ground state.", "r²SCAN puts Cu's and Ag's filled d levels too high, so such a compound's gap is typically 1 to 2 eV too narrow, and can close."], "caution": "The crystal's structure or ground state is in some doubt; see the notes after the results.", "structure": {"cell": {"a": 9.196, "b": 6.722, "c": 8.168, "beta": 113.82}, "sites": [["Ag", "4e", 0, 0.5148, 0.25], ["Sn", "4a", 0, 0, 0], ["F", "4e", 0, 0.9694, 0.25], ["F", "8f", 0.0455, 0.2842, 0.503], ["F", "8f", 0.2248, 0.0607, 0.1089]], "relaxed_in": "r²SCAN", "starting_structure": "a calculated one from the Open Quantum Materials Database"}, "values": {"sites": {"Sn": {"isomer_shift_mm_per_s": -0.18, "quadrupole_splitting_mm_per_s": -1.62, "Vzz_1e21_V_per_m2": 19.4, "asymmetry": 0.16, "Vzz_axis": "towards a neighbouring F"}}}, "ground_state": {"method": "r²SCAN", "program": "dft", "energy_above_hull_meV_per_atom": 2, "magnetic_order": "none"}, "notes_on_the_results": {"notes": ["By Löwdin's projections, Sn's valence shell holds 0.72 s and 1.18 p electrons, of which the p orbital along the axis of Vzz holds 0.39 electrons, and the two across it 0.39 each on average. These counts move charge from anions to cations, so they compare only between sites with like neighbours, and to about 0.03 electron. In our tests an imbalance of under 0.2 electron followed the gradient poorly. In a few test crystals an s electron was worth about +3.6 mm/s of shift, and a p electron −0.4.", "The remaining notes are on the crystal's structure and ground state.", "The crystal's relaxation moved far from the starting structure."]}, "run_times": {"this_property": ["r²SCAN single point with electric field gradients (14 atoms, 180 k-points): 21 s on 4 vCPUs (AMD EPYC).", "r²SCAN single point (14 atoms, 180 k-points): 31 s on 4 vCPUs (AMD EPYC).", "Together these used 3.5 vCPU-minutes."]}}